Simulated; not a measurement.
{"formula": "K3SrCd2Cl9", "space_group": "P-3m1", "property": "orbital make-up of the electronic states", "method": {"name": "r²SCAN+rVV10, with Löwdin's projections of the states", "program": "our DFT code", "known_error": "In our tests on 61 crystals, our DFT code and VASP agreed within 0.05 eV on a centre and 1 point on a share nine times in ten, but another choice of orbitals often changes a share by 10 to 60% of itself, and typically moves a centre by 0.1 eV, or by 0.3 for an early metal's d and 0.7 for a metal's p."}, "notes": ["Our DFT code projects the states on free atoms' orbitals, made orthogonal by Löwdin's method, and our own script averages over energy, so counts and shares are approximate.", "A shell's centre is the mean energy of the middle 80% of its filled states, over all its element's atoms, and its marks are the means around their 10% and 90% points. Its count includes its share of the bonds, so a formally empty shell has one too.", "In our tests against measurement (in arXiv:1505.05245 and arXiv:2007.11150), r²SCAN put the d states of Zn and Cd 1.6 to 3.2 eV too high.", "Energies are from the valence-band top, and states are counted down to −17 eV. A shell may have gaps between its marks, so its centre is a mean and needn't be a level. Weight in a distant band can pull a mark far out, and the centre too.", "The shares of the highest filled and the lowest empty state are means over any states that are degenerate with them. Those within 0.3 eV can differ, since a flatter band nearby can outweigh that state.", "The empty d shell of Sr is projected on for the shares, and not for the counts.", "The d shell of Sr is wide enough to take in part of the neighbours' states, so its weight in the filled states can be too high.", "The remaining notes are on the crystal's structure and ground state.", "The gap of a halide in r²SCAN+rVV10 is typically 25 to 35% too narrow, by our tests."], "caution": "Some of these results are doubtful; see the notes after them.", "structure": {"cell": {"a": 7.371, "c": 9.591}, "sites": [["K", "1a", 0, 0, 0], ["K", "2d", "1/3", "2/3", 0.2619], ["Sr", "1b", 0, 0, 0.5], ["Cd", "2d", "1/3", "2/3", 0.8372], ["Cl", "3e", 0.5, 0, 0], ["Cl", "6i", 0.1659, 0.8341, 0.6922]], "relaxed_in": "r²SCAN+rVV10", "starting_structure": "a calculated one from the Alexandria database"}, "values": {"filled_shells": {"K 3p": {"electrons_per_atom": 6.0, "centre_eV": -11.91, "lower_mark_eV": -12.0, "upper_mark_eV": -11.8}, "Cd 4d": {"electrons_per_atom": 10.0, "centre_eV": -6.44, "lower_mark_eV": -6.7, "upper_mark_eV": -5.8}, "Cl 3p": {"electrons_per_atom": 5.8, "centre_eV": -1.13, "lower_mark_eV": -2.7, "upper_mark_eV": -0.3}}, "shares_within_0.3_eV_of_the_valence_band_top_percent": {"Cl 3p": 96, "Cd 4d": 3, "the rest": 1}, "shares_within_0.3_eV_of_the_conduction_band_bottom_percent": {"Cl 3p": 12, "the rest": 88}, "shares_of_the_highest_filled_state_percent": {"Cl 3p": 92, "Cd 4d": 8, "the rest": 1}, "shares_of_the_lowest_empty_state_percent": {"Cl 3p": 9, "the rest": 91}}, "ground_state": {"method": "r²SCAN+rVV10", "program": "our DFT code", "energy_above_hull_meV_per_atom": 89, "magnetic_order": "none"}, "notes_on_the_results": {"notes": ["The highest energy at which K 3p holds most of the states is −11.77 eV, and the next band begins 5.00 eV above that.", "The rest of the states lies in shells that aren't named, such as most elements' outer s, or in no orbital, as between the atoms. At the conduction-band bottom it is so large that the named shells are a poor description. Most metals' empty p shells aren't projected on, so their neighbours' counts and shares take in part of that weight."]}, "run_times": {"this_property": ["Our DFT code, r²SCAN+rVV10 single point with density of states, 2 runs (15 atoms, 48 k-points, 486-point k-mesh for the density of states): 13 to 22 s each on 16 vCPUs.", "Of these, the runs added for the analysis of the shells (methods run: r²SCAN+rVV10) used 3.5 vCPU-minutes.", "Of these, the runs added for the analysis of the band edges (methods run: r²SCAN+rVV10) used 5.9 vCPU-minutes.", "A calculation may also rest on runs that weren't added for it."]}}